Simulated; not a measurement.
{"material": "amorphous Si₀.₇La₀.₃O₁.₈₅ on monolayer WS₂", "family": "amorphous insulators on monolayer channels", "design": {"channel": "WS2", "host": "Si", "guest": "La", "share": 0.3, "nitrogen": 0}, "what": "one periodic stack of amorphous Si₀.₇La₀.₃O₁.₈₅ and monolayer WS₂, with two interfaces", "formula": "La12W12H8O78S24Si28", "method": "A stack is periodic, with one perfect trigonal prismatic sheet of 12 formula units between the two faces of a film of the insulator. The film was melted and quenched alone by the learned potential PET-MAD, with every mass set to 25 u, and four hydrogens on each face, which extra anions balance (two H₂O in an oxide). Restraints kept it within 21 Å, the anions apart, and each hydrogen on an anion near its face. That potential, with D3's dispersion, laid the sheet on the film and set the stack's height. Then r²SCAN+rVV10 relaxed its atoms for up to about eight steps at Γ, and r²SCAN at one other k-point lined up the sheet and the film's middle by the potentials at their atoms. The insulator's edges are medians over 6 cells of the glass alone, which PET-MAD quenched and r²SCAN relaxed. They are from PBE0 with 1/ε∞ of exact exchange, in one snapshot of PET-MAD's zero-point and 300 K vibrations. The sheet is cut from the 2H crystal, as r²SCAN+rVV10 relaxes that. Its edges are the free sheet's in HSE06, each moved as spin–orbit coupling moves r²SCAN's. The code is our DFT code, but for the crystal, the spin–orbit shifts and the glass's ε∞, which are VASP's.", "check_against_measurements": {"summary": "This method failed its check, against 20 barriers for holes by photoemission on MoS₂ and WS₂ of one or more layers. A change of insulator was 1.31 eV off (root mean square), where 0.5 was allowed and predicting no change gives 1.28. The values were 1.0 eV off, and the worst, one each of TiO₂ and ZnO, 2.5 eV. Three changes of channel on silica were 0.95 eV off, against 0.57. Six conduction edges by internal photoemission were from 0.4 eV too low to 1.4 eV too high. These figures are from before hydrogen was tethered to the anions in the melt. The channel's gap, which the barrier for electrons subtracts, is unchecked, as are the density, the permittivity and the bonds.", "properties": {}}, "caveats": ["The barriers rest on the dipoles of the film's faces, which the potential and the assumed amount of hydrogen set, and the standard errors leave that out. The potential feels no long-range field, and nothing keeps a film unpolarised. So a stack's barriers are for the film's middle, between faces whose own can differ by 2 eV. An insulator that is grown on a sheet may meet it quite differently, and its screening of the sheet's gap isn't included.", "A stack has a gap if r²SCAN gives it over 0.3 eV at its one k-point. The others are averaged in, and the mean is unsound if they are the majority.", "By our own rule, a cell is partly crystallised if its cations' strongest Bragg peak is over half a perfect crystal's. Glassy ones have 0.15 to 0.4 of it, and some lie between.", "The hybrid's gaps of these glasses can miss those of real films by about 2 eV either way. Silica's is 9.9 eV against a measured 8.9 (Afanas'ev and Stesmans, 2000).", "The quick quench leaves defects in some films, such as molecules of water, or silicon with under four anions."], "against_photoemission": "This very pair wasn't compared. In the check's SiO₂ on monolayer WS₂, the barrier for holes is 0.97 eV above one group's measured value. In the check's SiO₂ on multilayer WS₂, the insulator's conduction edge over the channel's valence edge is 0.59 eV above one group's measured value, and the barrier for holes is 0.85 eV above one group's measured value. This design may miss by another amount.", "this_stack": {"electron_barrier_ev": 2.66, "hole_barrier_ev": 3.154, "r2scan_gap_at_one_k_point_ev": 2.436}, "mean_of_all_stacks": {"electron_barrier_ev": 2.603, "hole_barrier_ev": 3.208, "percent_with_a_gap": 100.0}, "partly_crystallised": false, "strongest_bragg_peak_of_the_cations": 0.243, "closest_pair_across_without_hydrogen": {"atoms": "S–O", "angstrom": 2.86}, "hydrogens_on_no_anion": 0, "oxygens_with_two_or_more_hydrogens": 1, "silicons_with_under_four_anions": 0, "quench_ps": 14.4, "structure_from_learned_potential": {"lattice_angstrom": [[10.97, 0.0, 0.0], [-5.485, 9.5, 0.0], [0.0, 0.0, 25.903]], "sites_fractional": [["W", 0.1512, 0.6599, 0.053], ["S", 0.8164, 0.3256, 0.9926], ["S", 0.8155, 0.3247, 0.1125], ["W", 0.3166, 0.9928, 0.0529], ["S", 0.9833, 0.66, 0.9931], ["S", 0.984, 0.6604, 0.1126], ["W", 0.1505, 0.1596, 0.0537], ["S", 0.8136, 0.8228, 0.9944], ["S", 0.8173, 0.8268, 0.1142], ["W", 0.3165, 0.4925, 0.0537], ["S", 0.9832, 0.1596, 0.9939], ["S", 0.9826, 0.1598, 0.1135], ["W", 0.4833, 0.826, 0.053], ["S", 0.1503, 0.4926, 0.9928], ["S", 0.1492, 0.4936, 0.1134], ["W", 0.4827, 0.3254, 0.0537], ["S", 0.1494, 0.9931, 0.993], ["S", 0.1501, 0.9928, 0.1136], ["W", 0.6488, 0.6578, 0.0546], ["S", 0.3164, 0.3259, 0.9934], ["S", 0.316, 0.3257, 0.1143], ["W", 0.8154, 0.9915, 0.0535], ["S", 0.4837, 0.6584, 0.9933], ["S", 0.4821, 0.6601, 0.1143], ["W", 0.6488, 0.1581, 0.0527], ["S", 0.3172, 0.8266, 0.9924], ["S", 0.3168, 0.8267, 0.1131], ["W", 0.816, 0.4918, 0.0531], ["S", 0.483, 0.1598, 0.9925], ["S", 0.4833, 0.1584, 0.1134], ["W", 0.9832, 0.8269, 0.0533], ["S", 0.6494, 0.4925, 0.9936], ["S", 0.6507, 0.4911, 0.1143], ["W", 0.9835, 0.3269, 0.0532], ["S", 0.6505, 0.9922, 0.9924], ["S", 0.6493, 0.9927, 0.1131], ["O", 0.4557, 0.0786, 0.4802], ["Si", 0.4891, 0.0329, 0.8333], ["O", 0.2603, 0.2303, 0.2701], ["Si", 0.9572, 0.5563, 0.4195], ["O", 0.4211, 0.9644, 0.246], ["Si", 0.2029, 0.7349, 0.6956], ["O", 0.7737, 0.9181, 0.6261], ["O", 0.2365, 0.8313, 0.3215], ["O", 0.7137, 0.1254, 0.4739], ["O", 0.0418, 0.6988, 0.7109], ["Si", 0.8669, 0.7502, 0.4167], ["O", 0.1858, 0.718, 0.2287], ["O", 0.3114, 0.4085, 0.3802], ["O", 0.2982, 0.8839, 0.6681], ["O", 0.1264, 0.0521, 0.3693], ["O", 0.2801, 0.3677, 0.582], ["Si", 0.9312, 0.9289, 0.8422], ["Si", 0.7116, 0.4804, 0.6126], ["Si", 0.8764, 0.6616, 0.7055], ["O", 0.3069, 0.1443, 0.777], ["O", 0.3019, 0.6289, 0.3406], ["O", 0.5052, 0.5196, 0.5079], ["O", 0.5787, 0.3114, 0.7653], ["La", 0.8786, 0.177, 0.7528], ["O", 0.7789, 0.139, 0.582], ["O", 0.7752, 0.6161, 0.5759], ["La", 0.8391, 0.3475, 0.5103], ["Si", 0.6873, 0.3379, 0.8143], ["Si", 0.0801, 0.5511, 0.2434], ["Si", 0.2375, 0.0687, 0.8342], ["Si", 0.1166, 0.307, 0.5756], ["Si", 0.382, 0.0392, 0.6404], ["O", 0.9281, 0.4874, 0.214], ["O", 0.066, 0.423, 0.5848], ["Si", 0.7317, 0.8312, 0.6807], ["O", 0.139, 0.446, 0.2372], ["La", 0.0816, 0.5532, 0.8011], ["O", 0.4787, 0.041, 0.7687], ["O", 0.6988, 0.4766, 0.8433], ["O", 0.5408, 0.0767, 0.6239], ["O", 0.2439, 0.2003, 0.8635], ["O", 0.5423, 0.41, 0.6107], ["O", 0.6138, 0.1306, 0.3157], ["O", 0.2704, 0.7227, 0.7497], ["O", 0.863, 0.6145, 0.3897], ["La", 0.1562, 0.3385, 0.31], ["Si", 0.1812, 0.6696, 0.3417], ["La", 0.4539, 0.6618, 0.4066], ["Si", 0.4238, 0.2987, 0.2843], ["O", 0.7846, 0.5264, 0.67], ["O", 0.6559, 0.3985, 0.4914], ["O", 0.1185, 0.6611, 0.3988], ["O", 0.8936, 0.3883, 0.4122], ["O", 0.4957, 0.8738, 0.5162], ["O", 0.4126, 0.1533, 0.687], ["La", 0.5096, 0.7756, 0.7711], ["O", 0.9348, 0.1244, 0.343], ["O", 0.1284, 0.7084, 0.8799], ["O", 0.7796, 0.2133, 0.681], ["La", 0.2531, 0.982, 0.4222], ["O", 0.7364, 0.343, 0.5984], ["O", 0.2271, 0.8176, 0.5021], ["Si", 0.6254, 0.5197, 0.4721], ["Si", 0.0198, 0.0962, 0.4959], ["Si", 0.1478, 0.59, 0.6006], ["O", 0.5767, 0.6953, 0.6763], ["O", 0.497, 0.4715, 0.2783], ["O", 0.5609, 0.5885, 0.7951], ["Si", 0.4469, 0.162, 0.7465], ["La", 0.3102, 0.3812, 0.8068], ["Si", 0.2548, 0.8698, 0.2587], ["O", 0.6741, 0.1517, 0.2149], ["O", 0.3537, 0.2325, 0.4416], ["O", 0.0557, 0.2538, 0.5166], ["O", 0.5566, 0.488, 0.413], ["O", 0.9136, 0.0395, 0.8081], ["La", 0.494, 0.5886, 0.59], ["O", 0.8031, 0.7649, 0.839], ["O", 0.9569, 0.5778, 0.4815], ["O", 0.8443, 0.8578, 0.3792], ["O", 0.7235, 0.9262, 0.727], ["O", 0.1121, 0.372, 0.7756], ["O", 0.0173, 0.1681, 0.6123], ["O", 0.9409, 0.9663, 0.9032], ["O", 0.298, 0.6688, 0.5689], ["O", 0.6057, 0.1944, 0.8498], ["La", 0.0068, 0.7851, 0.5357], ["O", 0.7492, 0.6862, 0.4636], ["O", 0.8199, 0.6188, 0.7642], ["O", 0.4448, 0.2756, 0.3455], ["O", 0.5025, 0.2356, 0.2502], ["O", 0.5227, 0.9102, 0.8419], ["Si", 0.7072, 0.1932, 0.6265], ["Si", 0.3261, 0.7517, 0.5118], ["O", 0.0478, 0.6517, 0.5922], ["O", 0.3049, 0.5844, 0.838], ["Si", 0.555, 0.1208, 0.2586], ["O", 0.5293, 0.9288, 0.4161], ["O", 0.0144, 0.8417, 0.4455], ["Si", 0.7154, 0.6137, 0.8102], ["O", 0.2975, 0.0523, 0.594], ["O", 0.1453, 0.0654, 0.5065], ["La", 0.7495, 0.1499, 0.3806], ["O", 0.8379, 0.3576, 0.7977], ["O", 0.1674, 0.9456, 0.2428], ["O", 0.0508, 0.5549, 0.3062], ["O", 0.0811, 0.9342, 0.8266], ["O", 0.8881, 0.9905, 0.5355], ["O", 0.8599, 0.795, 0.6891], ["O", 0.3346, 0.0027, 0.8553], ["O", 0.9582, 0.0816, 0.4384], ["Si", 0.4098, 0.3432, 0.3957], ["Si", 0.8623, 0.0511, 0.5894], ["Si", 0.974, 0.0282, 0.3797], ["O", 0.1945, 0.6063, 0.6613], ["Si", 0.5482, 0.0024, 0.4733], ["O", 0.3158, 0.6395, 0.4696], ["La", 0.3984, 0.2341, 0.5328], ["H", 0.4953, 0.5054, 0.2442], ["H", 0.894, 0.5514, 0.2077], ["H", 0.7523, 0.2468, 0.2137], ["H", 0.1955, 0.0417, 0.2536], ["H", 0.9997, 0.0643, 0.9116], ["H", 0.3383, 0.6404, 0.8691], ["H", 0.1929, 0.8093, 0.8761], ["H", 0.0841, 0.6959, 0.9137]]}, "structure_after_r2scan": {"lattice_angstrom": [[10.97, 0.0, 0.0], [-5.485, 9.5, 0.0], [0.0, 0.0, 25.903]], "sites_fractional": [["W", 0.1172, 0.6706, 0.0511], ["S", 0.7833, 0.3366, 0.9904], ["S", 0.7822, 0.336, 0.1113], ["W", 0.2842, 0.0042, 0.0517], ["S", 0.9498, 0.6709, 0.9907], ["S", 0.9503, 0.6707, 0.1115], ["W", 0.117, 0.1706, 0.0516], ["S", 0.7809, 0.8346, 0.9915], ["S", 0.7833, 0.8371, 0.1123], ["W", 0.2833, 0.5035, 0.0514], ["S", 0.95, 0.1706, 0.991], ["S", 0.9495, 0.1703, 0.1121], ["W", 0.4504, 0.8368, 0.051], ["S", 0.1168, 0.5033, 0.9905], ["S", 0.1169, 0.5042, 0.1115], ["W", 0.4499, 0.3364, 0.0515], ["S", 0.1184, 0.004, 0.9916], ["S", 0.1168, 0.0039, 0.1123], ["W", 0.6161, 0.6695, 0.0519], ["S", 0.2836, 0.3373, 0.9909], ["S", 0.2835, 0.3371, 0.1123], ["W", 0.7828, 0.003, 0.0513], ["S", 0.4502, 0.6695, 0.9906], ["S", 0.4493, 0.6703, 0.1122], ["W", 0.6163, 0.1695, 0.0509], ["S", 0.2843, 0.8382, 0.9908], ["S", 0.2841, 0.8371, 0.1117], ["W", 0.7831, 0.503, 0.0511], ["S", 0.4498, 0.1703, 0.9906], ["S", 0.4509, 0.1701, 0.1123], ["W", 0.9499, 0.8376, 0.0514], ["S", 0.616, 0.5033, 0.9909], ["S", 0.6169, 0.5027, 0.1122], ["W", 0.9499, 0.3372, 0.0513], ["S", 0.6169, 0.0032, 0.9902], ["S", 0.6157, 0.0024, 0.1115], ["O", 0.4684, 0.0787, 0.4818], ["Si", 0.4946, 0.0272, 0.834], ["O", 0.2887, 0.2349, 0.2683], ["Si", 0.9692, 0.5497, 0.4179], ["O", 0.4416, 0.9563, 0.2459], ["Si", 0.2029, 0.7312, 0.6964], ["O", 0.7832, 0.9215, 0.6268], ["O", 0.251, 0.8274, 0.3207], ["O", 0.7244, 0.1194, 0.4756], ["O", 0.0446, 0.703, 0.7114], ["Si", 0.8838, 0.7464, 0.4136], ["O", 0.2026, 0.7155, 0.2278], ["O", 0.3236, 0.4009, 0.3783], ["O", 0.3055, 0.8779, 0.6685], ["O", 0.1447, 0.0512, 0.3683], ["O", 0.2866, 0.3681, 0.5783], ["Si", 0.9374, 0.921, 0.8419], ["Si", 0.7166, 0.4812, 0.6125], ["Si", 0.8782, 0.6618, 0.7065], ["O", 0.3166, 0.1469, 0.7841], ["O", 0.3166, 0.6254, 0.3401], ["O", 0.5199, 0.5326, 0.5045], ["O", 0.5876, 0.3052, 0.7643], ["La", 0.8863, 0.173, 0.7552], ["O", 0.7839, 0.14, 0.583], ["O", 0.7802, 0.6167, 0.5755], ["La", 0.8462, 0.346, 0.5111], ["Si", 0.6917, 0.3331, 0.8147], ["Si", 0.0935, 0.5489, 0.2415], ["Si", 0.244, 0.0604, 0.8393], ["Si", 0.1228, 0.3067, 0.5726], ["Si", 0.3923, 0.037, 0.6436], ["O", 0.9413, 0.4901, 0.2126], ["O", 0.0712, 0.4216, 0.5831], ["Si", 0.7346, 0.8327, 0.6807], ["O", 0.1494, 0.4418, 0.234], ["La", 0.0862, 0.5494, 0.8035], ["O", 0.4763, 0.0336, 0.77], ["O", 0.6995, 0.4696, 0.844], ["O", 0.5569, 0.0802, 0.6351], ["O", 0.2449, 0.1851, 0.8716], ["O", 0.5471, 0.4107, 0.6101], ["O", 0.6308, 0.1174, 0.3169], ["O", 0.2693, 0.7168, 0.7506], ["O", 0.8779, 0.6094, 0.3868], ["La", 0.1718, 0.3319, 0.3059], ["Si", 0.1952, 0.6648, 0.3403], ["La", 0.4546, 0.6499, 0.4105], ["Si", 0.4496, 0.2955, 0.2853], ["O", 0.7879, 0.5283, 0.6701], ["O", 0.6631, 0.3983, 0.4936], ["O", 0.1314, 0.6524, 0.3977], ["O", 0.9033, 0.381, 0.4118], ["O", 0.5033, 0.8723, 0.5195], ["O", 0.4015, 0.1433, 0.6906], ["La", 0.5092, 0.7686, 0.7702], ["O", 0.9527, 0.122, 0.3414], ["O", 0.1229, 0.6982, 0.8818], ["O", 0.8083, 0.2257, 0.6814], ["La", 0.2718, 0.9792, 0.4206], ["O", 0.742, 0.3431, 0.5999], ["O", 0.2364, 0.8188, 0.5028], ["Si", 0.6378, 0.5204, 0.4713], ["Si", 0.0224, 0.092, 0.4952], ["Si", 0.1491, 0.5871, 0.6014], ["O", 0.5803, 0.6968, 0.6746], ["O", 0.5349, 0.4686, 0.2812], ["O", 0.5626, 0.5838, 0.7974], ["Si", 0.4475, 0.1578, 0.7491], ["La", 0.3133, 0.3775, 0.8198], ["Si", 0.2746, 0.8669, 0.2577], ["O", 0.6968, 0.1458, 0.2161], ["O", 0.3628, 0.2281, 0.4418], ["O", 0.0597, 0.2522, 0.5137], ["O", 0.5689, 0.4823, 0.4123], ["O", 0.9266, 0.0255, 0.8023], ["La", 0.5009, 0.5899, 0.588], ["O", 0.8083, 0.7571, 0.8416], ["O", 0.9661, 0.5727, 0.4797], ["O", 0.8629, 0.8543, 0.3758], ["O", 0.721, 0.926, 0.7268], ["O", 0.1196, 0.3662, 0.7835], ["O", 0.0256, 0.1679, 0.6093], ["O", 0.9408, 0.9716, 0.9012], ["O", 0.3032, 0.6708, 0.5724], ["O", 0.6096, 0.1896, 0.85], ["La", 0.0123, 0.7815, 0.5331], ["O", 0.7676, 0.6838, 0.4612], ["O", 0.8201, 0.614, 0.7649], ["O", 0.4592, 0.265, 0.3469], ["O", 0.5248, 0.2276, 0.252], ["O", 0.5342, 0.908, 0.841], ["Si", 0.7217, 0.1988, 0.6296], ["Si", 0.333, 0.7512, 0.5147], ["O", 0.0494, 0.6487, 0.5918], ["O", 0.3123, 0.5898, 0.8415], ["Si", 0.5757, 0.112, 0.2594], ["O", 0.5333, 0.9215, 0.419], ["O", 0.0314, 0.8382, 0.4424], ["Si", 0.7177, 0.6081, 0.8116], ["O", 0.3199, 0.0533, 0.594], ["O", 0.1463, 0.0607, 0.5084], ["La", 0.7662, 0.1403, 0.3826], ["O", 0.8442, 0.3547, 0.7997], ["O", 0.1926, 0.9477, 0.2408], ["O", 0.0651, 0.552, 0.3044], ["O", 0.0889, 0.9247, 0.831], ["O", 0.8873, 0.9895, 0.534], ["O", 0.8611, 0.796, 0.6917], ["O", 0.3416, 0.9934, 0.8585], ["O", 0.9654, 0.0724, 0.4365], ["Si", 0.422, 0.3369, 0.3951], ["Si", 0.8678, 0.052, 0.5887], ["Si", 0.991, 0.0244, 0.3778], ["O", 0.1877, 0.5979, 0.6629], ["Si", 0.5579, 0.999, 0.4756], ["O", 0.3194, 0.6342, 0.4742], ["La", 0.4034, 0.2309, 0.533], ["H", 0.5386, 0.5076, 0.2477], ["H", 0.8974, 0.5467, 0.216], ["H", 0.7705, 0.243, 0.2141], ["H", 0.2231, 0.0447, 0.2509], ["H", 0.0246, 0.0604, 0.9083], ["H", 0.3503, 0.6511, 0.8712], ["H", 0.1964, 0.797, 0.8805], ["H", 0.065, 0.6887, 0.9117]]}, "definitions": "The barrier for holes is the channel's valence edge less the insulator's, and that for electrons is the insulator's conduction edge less the channel's. By our own rule, the glass's valence edge passes over one filled level for every 20 anions, which in oxides usually puts it 0.2 to 0.7 eV under the highest, and with nitrogen can put it further. Its conduction edge passes over up to as many empty levels that are spread over fewer than ten atoms.", "run_times": ["r²SCAN and HSE06 on the channel in our DFT code, 2 runs (3 to 12 atoms): 22 to 28 s each on 16 vCPUs (AMD EPYC, Intel Xeon).", "melt, quench and vibrations of the glass with PET-MAD, 6 runs (114 atoms): 1,766 to 1,977 s each on 4 vCPUs (AMD EPYC).", "r²SCAN relaxation of the glass in our DFT code, 6 runs (114 atoms): 134 to 541 s each on 16 vCPUs (AMD EPYC, Intel Xeon).", "levels of the glass in our DFT code, once with HSE06 and twice with dielectric-dependent PBE0, 6 runs (114 atoms): 305 to 503 s each on 16 vCPUs (AMD EPYC, Intel Xeon).", "melt and quench of the film with PET-MAD, 16 runs (126 atoms): 1,915 to 2,377 s each on 4 vCPUs (AMD EPYC).", "relaxation of the sheet on the film with PET-MAD and D3, 16 runs (162 atoms): 507 to 675 s each on 4 vCPUs (AMD EPYC).", "r²SCAN+rVV10 relaxation of the stack in our DFT code, 16 runs (162 atoms): 67 to 186 s each on 16 vCPUs (AMD EPYC, Intel Xeon)."]}